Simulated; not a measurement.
{"molecule": "Ru(CO)4(PMe3)", "what": "How tetracarbonyl(trimethylphosphine)ruthenium ionises, takes up an electron and breaks into ions, in the gas", "formula": "C7H9O4PRu", "ligands": {"CO": "carbonyl", "PMe3": "trimethylphosphine"}, "about": "Each species is calculated as one molecule in vacuum, in its lowest form found. Molecules are chosen to fill series, and some have never been made.", "series": ["The ions of M(CO)4(PMe3), in the gas", "The ions of Ru(CO)4L (L neutral), in the gas", "The ions of Ru(CO)ₙ(PMe3), in the gas", "Ions by the loss of CO from M(CO)4(PMe3), in the gas", "Ions by the loss of CO from Ru(CO)4L (L neutral), in the gas", "Ions by the loss of CO from Ru(CO)ₙ(PMe3), in the gas", "Ions by the loss of PMe3 from M(CO)4(PMe3), in the gas", "Ions by the loss of L from Ru(CO)4L (L neutral), in the gas", "Ions by the loss of PMe3 from Ru(CO)ₙ(PMe3), in the gas"], "method": {"program": "PySCF 2.15.1, with density fitting. Our own code converges most of its orbitals, by direct minimisation, moves the atoms, and does some of its sums in a faster order.", "structures": "Relaxed in ωB97X-D3(BJ) and def2-TZVP (def2-SVP on C and H past 12 atoms), with core potentials beyond Kr, and with diffuse s and p functions for an anion. Differences of its forces gave the harmonic vibrations. Hirshfeld's charges and spins rest on spherical, spin-restricted Hartree–Fock atoms in their ground configurations, with fractional fillings.", "search": "A neutral's shapes, conformers and spins were searched with the learned potential OrbMol-v2, and then with DFT. Each ion was relaxed in its likely spins, first in def2-SVP, from the neutral's structure, from forms that the potential proposed and, with up to 8 atoms, from stretched and bent ones. It's the lowest form that any start reached, even if its bonds changed. Other isomers weren't searched for, and may lie lower. A second search for Ru(CO)4(PMe3)⁻ started with a neutral ligand pulled off.", "energies": "Differences of single points on those structures, with all electrons and scalar relativity (X2C), in x2c-TZVPPall with diffuse s, p and d functions (on H, x2c-TZVPall with a diffuse s). Each electronic state is the lowest found in ωB97X-D3(BJ), and the other methods start from it. Open shells are unrestricted, and so is a singlet where that was found to lower it. The main method is ωB97M-V, whose VV10 term is added after convergence, and B2GP-PLYP is a double hybrid. Each species has the spin that is lowest in ωB97M-V, unless all three other functionals put another lower. PBE0, and r²SCAN more so, tend to spread a hole or an extra electron too widely, which makes such ions too stable. An anion counts only if it holds its electron, in ωB97M-V and at its own structure, since the energy of one that doesn't depends on the basis.", "shared_terms": "Every method's value includes the same spin–orbit shift, from two-component X2C with Boettger's screening, in a split-valence basis, with 30% exact and 70% non-collinear Slater exchange, whose spin part is scaled where a transition metal's spin would otherwise change. In tests that scaling itself lowered a state by up to 0.14 eV (2% of an ionisation energy), and which states had it isn't recorded. The shift can also miss much of a degenerate level's lowering, which matters most in small radicals of heavy metals. Adiabatic values and thresholds are for 0 K, with the same unscaled zero-point energies. Vertical ones have none. An affinity is positive where the anion lies below the neutral.", "neutrals_whose_search_was_refined_in_PBE0-D3(BJ)_in_dft": ["Ru(CO)4(PMe3)", "Ru(CO)3(PMe3)", "CO", "Ru(CO)4", "PMe3"]}, "checks_against_measurements": ["On 24 measured vertical ionisation energies of transition metals' compounds (d⁰ and d¹⁰ halides and oxides, metallocenes and two carbonyls), ωB97M-V is off by a mean of 0.22 eV (2.3%), which passes the limit of 5% that was set beforehand, as do its trends. It had no case like this one, so this counts as unchecked.", "On 23 measured adiabatic ionisation energies of transition metals' compounds (small oxides, carbonyls, Cp compounds and three monofluorides), ωB97M-V is off by a mean of 0.22 eV (2.9%), which passes the limit of 5% that was set beforehand, as do its trends. It had no case like this one, so this counts as unchecked.", "On 36 measured adiabatic electron affinities of transition metals' compounds (mostly oxides and carbonyls, with only two halides), ωB97M-V is off by a mean of 0.20 eV (9.8%), which passes the limit of 12% that was set beforehand, as do its trends. It had no case like this one, so this counts as unchecked.", "On 14 measured vertical detachment energies (two thirds of them of metal halides' closed-shell anions), ωB97M-V is off by a mean of 0.13 eV (2.7%), but that is too few to judge. It gave no value for 1 more. Its mean signed error is -2.0%, and its largest is 0.22 eV. Its differences between related molecules are 17% off, and 5 of the 5 that are clearly not zero have the right sign. The other methods' mean errors are PBE0-D3(BJ) 11.1% on 14, r²SCAN-D4 15.0% on 14, B2GP-PLYP-D3(BJ) 5.4% on 14, CCSD(T) 1.2% on 14.", "On 16 measured thresholds of dissociative ionisation (of halomethanes, three hydrides and three carbonyls), ωB97M-V is off by a mean of 0.25 eV (2.1%), which passes the limit of 3% that was set beforehand, as do its trends. It had no case like this one, so this counts as unchecked.", "Vertical affinities and the other thresholds have no check of their own."], "check_of_the_search": "120 of these molecules, of up to 25 atoms, were drawn at random and calculated again from other starts, with twice the search. Of 63 main-group ones, 59 kept their ionisation energies and adiabatic affinity within 0.05 eV (about 0.5% of an ionisation energy), and in 1 a value changed by over 0.2 eV or only one search found the ion. Of 57 with a transition metal, 54 kept their ionisation energies and adiabatic affinity within 0.05 eV (about 0.5% of an ionisation energy), and in none a value changed by over 0.2 eV or only one search found the ion.", "check_in_a_second_code": "Psi4 1.11 repeated ωB97M-V's single points for 56 small molecules drawn at random, from its own first guess and with no search for the electronic state. Of 99 adiabatic ionisation energies and affinities, 88 agree within 0.02 eV (about 0.2% of an ionisation energy, or 1% of an affinity), and 9 differ by over 0.1 eV. In 8 of those Psi4's total energies are the higher, as they would be if it stopped in a higher state. The median difference is 0.3 meV. ", "doubts": ["Some of these results are doubtful; see the notes after them."], "ionisation": {"vertical_ionisation_energy": {"eV": {"ωB97M-V": 7.58, "PBE0-D3(BJ)": 7.67, "r²SCAN-D4": 7.73, "B2GP-PLYP-D3(BJ)": 7.94}, "agreement": "They agree on its sign, and span 0.36 eV (5% of ωB97M-V's).", "of_which_eV": {"spin–orbit": -0.03}}, "adiabatic_ionisation_energy": {"eV": {"ωB97M-V": 6.57, "PBE0-D3(BJ)": 6.71, "r²SCAN-D4": 6.84, "B2GP-PLYP-D3(BJ)": 7.0}, "agreement": "They agree on its sign, and span 0.43 eV (7% of ωB97M-V's).", "of_which_eV": {"zero-point": 0.01, "spin–orbit": 0.0}}, "the_ion's_relaxation_from_the_neutral's_structure_in_ωB97M-V_eV": -1.05, "the_orbital_that_is_emptied_in_ωB97M-V": {"percent_on": {"Ru 4d": 48, "C 2p": 21, "O 2p": 16, "C 2s": 10, "beyond the free atoms' filled and partly filled shells": 5}, "rms_radius_Å": 1.8, "without_that_electron_it_is_a": "doublet"}}, "attachment": {"adiabatic_electron_affinity": {"the_ion_is": "loosely held pieces", "eV": {"ωB97M-V": 0.12, "PBE0-D3(BJ)": 0.21, "r²SCAN-D4": 0.4, "B2GP-PLYP-D3(BJ)": 0.09}, "agreement": "They agree on its sign, and span 0.31 eV (258% of ωB97M-V's).", "of_which_eV": {"zero-point": 0.11, "spin–orbit": 0.0}}, "anion's_vertical_detachment_energy": {"the_ion_is": "loosely held pieces", "eV": {"ωB97M-V": 2.83, "PBE0-D3(BJ)": 2.97, "r²SCAN-D4": 2.96, "B2GP-PLYP-D3(BJ)": 3.13}, "agreement": "They agree on its sign, and span 0.30 eV (11% of ωB97M-V's).", "of_which_eV": {"spin–orbit": 0.0}}, "the_extra_electron's_orbital_in_the_relaxed_anion_in_ωB97M-V": {"percent_on": {"Ru 4d": 35, "C 2p": 29, "O 2p": 13, "C 2s": 12, "beyond the free atoms' filled and partly filled shells": 9}, "rms_radius_Å": 2.0, "without_that_electron_it_is_a": "singlet"}, "notes": ["At the neutral's structure, Ru(CO)4(PMe3)⁻ isn't bound in these calculations, so no vertical affinity is given.", "Ru(CO)4(PMe3)⁻ has 1 stretched or broken Ru–P bond (4.69 Å). Without the long bond, its pieces are C4O4Ru (Hirshfeld charge -0.91) and C3H9P (Hirshfeld charge -0.09).", "A spectrum is unlikely to show the adiabatic value, since that form is so unlike the neutral, and a barrier may lie between them.", "With its dipole of 5.0 D in ωB97M-V, the neutral may hold an electron very weakly at its own structure, farther out than these bases reach."]}, "breaking": {"a_threshold_is": "The least energy that an electron has to bring, for two parts at rest in their lowest forms. An ion can appear later than that, since no barrier or rate of breaking is calculated, and attachment happens only at the molecule's resonances, which aren't calculated either. A negative threshold means that the step gives out energy. To break a bond into neutrals or an ion pair, an electron usually has to excite the molecule first, which can take several eV more than the energy given. Only the breaks that are listed were calculated, and another, such as one within a ligand or the loss of H2 or HX, may need less.", "breaks": [{"parts": [{"species": "Ru(CO)3(PMe3)", "name": "tricarbonyl(trimethylphosphine)ruthenium", "spins": {"Ru(CO)3(PMe3)": "singlet", "Ru(CO)3(PMe3)⁺": "doublet", "Ru(CO)3(PMe3)⁻": "doublet"}, "in_ωB97M-V_eV": {"adiabatic ionisation energy": 6.25, "adiabatic electron affinity": 1.12}}, {"species": "CO", "name": "carbon monoxide", "spins": {"CO": "singlet", "CO⁺": "doublet"}, "in_ωB97M-V_eV": {"adiabatic ionisation energy": 14.21}, "notes": ["No form of CO⁻ was found that holds its electron and lies less than 1 eV above CO, in ωB97X-D3(BJ) and without zero-point energy."]}], "thresholds": [{"bond dissociation energy at 0 K": "Ru(CO)4(PMe3) → Ru(CO)3(PMe3) + CO", "eV": {"ωB97M-V": 1.44, "PBE0-D3(BJ)": 1.61, "r²SCAN-D4": 1.66, "B2GP-PLYP-D3(BJ)": 1.59}, "agreement": "They agree on its sign, and span 0.22 eV (15% of ωB97M-V's).", "of_which_eV": {"zero-point": -0.1, "spin–orbit": 0.0}}, {"dissociative ionisation": "e⁻ + Ru(CO)4(PMe3) → Ru(CO)3(PMe3)⁺ + CO + 2 e⁻", "eV": {"ωB97M-V": 7.69, "PBE0-D3(BJ)": 8.1, "r²SCAN-D4": 8.37, "B2GP-PLYP-D3(BJ)": 8.5}, "agreement": "They agree on its sign, and span 0.81 eV (11% of ωB97M-V's).", "of_which_eV": {"zero-point": -0.09, "spin–orbit": -0.01}, "dissociation_energy_of_Ru(CO)4(PMe3)⁺_into_these_in_ωB97M-V_eV": 1.12}, {"dissociative ionisation": "e⁻ + Ru(CO)4(PMe3) → Ru(CO)3(PMe3) + CO⁺ + 2 e⁻", "eV": {"ωB97M-V": 15.66, "PBE0-D3(BJ)": 15.58, "r²SCAN-D4": 15.5, "B2GP-PLYP-D3(BJ)": 15.61}, "agreement": "They agree on its sign, and span 0.16 eV (1% of ωB97M-V's).", "of_which_eV": {"zero-point": -0.09, "spin–orbit": 0.0}, "dissociation_energy_of_Ru(CO)4(PMe3)⁺_into_these_in_ωB97M-V_eV": 9.09}, {"dissociative attachment": "e⁻ + Ru(CO)4(PMe3) → Ru(CO)3(PMe3)⁻ + CO", "eV": {"ωB97M-V": 0.32, "PBE0-D3(BJ)": 0.38, "r²SCAN-D4": 0.26, "B2GP-PLYP-D3(BJ)": 0.25}, "agreement": "They agree on its sign, and span 0.13 eV (41% of ωB97M-V's).", "of_which_eV": {"zero-point": -0.15, "spin–orbit": 0.0}, "dissociation_energy_of_Ru(CO)4(PMe3)⁻_into_these_in_ωB97M-V_eV": 0.44}, {"ion pair": "e⁻ + Ru(CO)4(PMe3) → Ru(CO)3(PMe3)⁻ + CO⁺ + e⁻", "eV": {"ωB97M-V": 14.54, "PBE0-D3(BJ)": 14.36, "r²SCAN-D4": 14.09, "B2GP-PLYP-D3(BJ)": 14.27}, "agreement": "They agree on its sign, and span 0.45 eV (3% of ωB97M-V's).", "of_which_eV": {"zero-point": -0.14, "spin–orbit": 0.0}}]}, {"parts": [{"species": "Ru(CO)4", "name": "tetracarbonylruthenium", "spins": {"Ru(CO)4": "singlet", "Ru(CO)4⁺": "doublet", "Ru(CO)4⁻": "doublet"}, "in_ωB97M-V_eV": {"adiabatic ionisation energy": 7.14, "adiabatic electron affinity": 1.7}}, {"species": "PMe3", "name": "trimethylphosphine", "spins": {"PMe3": "singlet", "PMe3⁺": "doublet"}, "in_ωB97M-V_eV": {"adiabatic ionisation energy": 7.79}, "notes": ["No form of PMe3⁻ was found that holds its electron and lies less than 1 eV above PMe3, in ωB97X-D3(BJ) and without zero-point energy."]}], "thresholds": [{"bond dissociation energy at 0 K": "Ru(CO)4(PMe3) → Ru(CO)4 + PMe3", "eV": {"ωB97M-V": 1.88, "PBE0-D3(BJ)": 2.02, "r²SCAN-D4": 2.02, "B2GP-PLYP-D3(BJ)": 2.2}, "agreement": "They agree on its sign, and span 0.32 eV (17% of ωB97M-V's).", "of_which_eV": {"zero-point": -0.08, "spin–orbit": 0.0}}, {"dissociative ionisation": "e⁻ + Ru(CO)4(PMe3) → Ru(CO)4⁺ + PMe3 + 2 e⁻", "eV": {"ωB97M-V": 9.02, "PBE0-D3(BJ)": 9.5, "r²SCAN-D4": 9.73, "B2GP-PLYP-D3(BJ)": 9.99}, "agreement": "They agree on its sign, and span 0.97 eV (11% of ωB97M-V's).", "of_which_eV": {"zero-point": -0.07, "spin–orbit": 0.0}, "dissociation_energy_of_Ru(CO)4(PMe3)⁺_into_these_in_ωB97M-V_eV": 2.45}, {"dissociative ionisation": "e⁻ + Ru(CO)4(PMe3) → Ru(CO)4 + PMe3⁺ + 2 e⁻", "eV": {"ωB97M-V": 9.67, "PBE0-D3(BJ)": 9.6, "r²SCAN-D4": 9.53, "B2GP-PLYP-D3(BJ)": 9.88}, "agreement": "They agree on its sign, and span 0.35 eV (4% of ωB97M-V's).", "of_which_eV": {"zero-point": -0.1, "spin–orbit": 0.0}, "dissociation_energy_of_Ru(CO)4(PMe3)⁺_into_these_in_ωB97M-V_eV": 3.1}, {"dissociative attachment": "e⁻ + Ru(CO)4(PMe3) → Ru(CO)4⁻ + PMe3", "eV": {"ωB97M-V": 0.18, "PBE0-D3(BJ)": 0.09, "r²SCAN-D4": -0.11, "B2GP-PLYP-D3(BJ)": 0.24}, "agreement": "They disagree on its sign, and span 0.35 eV (194% of ωB97M-V's).", "of_which_eV": {"zero-point": -0.12, "spin–orbit": 0.0}, "dissociation_energy_of_Ru(CO)4(PMe3)⁻_into_these_in_ωB97M-V_eV": 0.3}, {"ion pair": "e⁻ + Ru(CO)4(PMe3) → Ru(CO)4⁻ + PMe3⁺ + e⁻", "eV": {"ωB97M-V": 7.97, "PBE0-D3(BJ)": 7.67, "r²SCAN-D4": 7.41, "B2GP-PLYP-D3(BJ)": 7.92}, "agreement": "They agree on its sign, and span 0.56 eV (7% of ωB97M-V's).", "of_which_eV": {"zero-point": -0.13, "spin–orbit": 0.0}}]}], "notes": ["In ωB97M-V the lowest dissociative ionisation here is e⁻ + Ru(CO)4(PMe3) → Ru(CO)3(PMe3)⁺ + CO + 2 e⁻, at 7.69 eV. It's the lowest in the other methods too.", "In ωB97M-V the lowest dissociative attachment here is e⁻ + Ru(CO)4(PMe3) → Ru(CO)4⁻ + PMe3, at 0.18 eV. It's the lowest in the other methods too."]}, "structures": [{"species": "Ru(CO)4(PMe3)", "spin": "singlet", "in_ωB97X-D3(BJ)": {"parts": [{"part": "Ru", "count": 1, "Hirshfeld_charge_e": 0.11}, {"part": "CO", "count": 3, "distances_Å": {"Ru–C": 1.926}, "Hirshfeld_charge_e": -0.12}, {"part": "CO", "count": 1, "distances_Å": {"Ru–C": 1.936}, "Hirshfeld_charge_e": -0.03}, {"part": "PMe3", "count": 1, "distances_Å": {"Ru–P": 2.324}, "Hirshfeld_charge_e": 0.3}], "angles_degrees": {"C–Ru–C": [93, 119, 120], "C–Ru–P": [87, 180]}, "zero_point_energy_eV": 4.07, "atoms_Å": "Ru 0.000 0.000 0.000; C -1.797 -0.199 0.662; O -2.880 -0.347 1.019; C 0.375 1.340 -1.331; O 0.584 2.108 -2.160; C 0.511 1.164 1.460; O 0.810 1.850 2.322; C 1.343 -1.305 0.446; O 2.130 -2.112 0.672; C -1.179 -3.050 -1.236; P -0.610 -1.405 -1.747; C 0.713 -1.761 -2.936; C -1.964 -0.789 -2.786; H -2.051 -2.940 -0.576; H -0.380 -3.546 -0.667; H -1.450 -3.669 -2.105; H 0.363 -2.430 -3.737; H 1.067 -0.817 -3.373; H 1.555 -2.230 -2.408; H -1.671 0.176 -3.223; H -2.206 -1.499 -3.592; H -2.852 -0.626 -2.160"}}, {"species": "Ru(CO)4(PMe3)⁺", "spin": "doublet", "⟨S²⟩_in_ωB97M-V": 0.75, "starts_relaxed": {"by the learned potential": 25, "by DFT": 2}, "in_ωB97X-D3(BJ)": {"parts": [{"part": "Ru", "count": 1, "Hirshfeld_charge_e": 0.24, "Hirshfeld_spin": 0.61}, {"part": "CO", "count": 2, "distances_Å": {"Ru–C": 1.971}, "Hirshfeld_charge_e": 0.08, "Hirshfeld_spin": 0.1}, {"part": "CO", "count": 1, "distances_Å": {"Ru–C": 1.943}, "Hirshfeld_charge_e": 0.05, "Hirshfeld_spin": 0.06}, {"part": "CO", "count": 1, "distances_Å": {"Ru–C": 1.991}, "Hirshfeld_charge_e": 0.09, "Hirshfeld_spin": 0.07}, {"part": "PMe3", "count": 1, "distances_Å": {"Ru–P": 2.363}, "Hirshfeld_charge_e": 0.47, "Hirshfeld_spin": 0.06}], "angles_degrees": {"C–Ru–C": [91, 96, 97, 166], "C–Ru–P": [88, 92, 171]}, "zero_point_energy_eV": 4.081, "atoms_Å": "Ru 0.000 0.000 0.000; C -1.918 0.367 0.266; O -3.020 0.591 0.394; C 0.363 1.499 -1.181; O 0.569 2.360 -1.888; C 0.452 0.942 1.695; O 0.711 1.490 2.647; C 1.801 -0.798 -0.078; O 2.841 -1.239 -0.147; C -1.201 -3.014 -1.252; P -0.616 -1.395 -1.805; C 0.719 -1.740 -2.974; C -1.947 -0.726 -2.831; H -2.079 -2.890 -0.602; H -0.410 -3.519 -0.679; H -1.476 -3.637 -2.117; H 0.338 -2.348 -3.808; H 1.123 -0.798 -3.374; H 1.531 -2.292 -2.480; H -1.649 0.250 -3.242; H -2.160 -1.413 -3.663; H -2.863 -0.596 -2.238"}}, {"species": "Ru(CO)4(PMe3)⁻", "spin": "doublet", "⟨S²⟩_in_ωB97M-V": 0.75, "starts_relaxed": {"by the learned potential": 22, "by DFT": 8}, "in_ωB97X-D3(BJ)": {"parts": [{"part": "Ru", "count": 1, "Hirshfeld_charge_e": 0.1, "Hirshfeld_spin": 0.49}, {"part": "CO", "count": 3, "distances_Å": {"Ru–C": 1.919}, "Hirshfeld_charge_e": -0.27, "Hirshfeld_spin": 0.12}, {"part": "CO", "count": 1, "distances_Å": {"Ru–C": 1.865}, "Hirshfeld_charge_e": -0.22, "Hirshfeld_spin": 0.06}, {"part": "PMe3", "count": 1, "distances_Å": {"Ru–P": 4.689}, "Hirshfeld_charge_e": -0.09, "Hirshfeld_spin": 0.1}], "angles_degrees": {"C–Ru–C": [97, 98, 118], "C–Ru–P": [81, 83, 179]}, "zero_point_energy_eV": 3.965, "atoms_Å": "Ru 0.000 0.000 0.000; C -1.759 -0.404 0.651; O -2.813 -0.621 1.089; C 0.186 1.354 -1.346; O 0.315 2.204 -2.127; C 0.570 1.018 1.455; O 0.923 1.652 2.359; C 1.343 -1.367 0.103; O 2.174 -2.170 0.209; C -2.371 -0.993 -3.262; P -1.401 -2.485 -3.721; C 0.286 -1.758 -3.758; C -1.338 -3.325 -2.087; H -3.411 -1.281 -3.044; H -2.382 -0.286 -4.106; H -1.947 -0.488 -2.377; H 0.511 -1.204 -2.832; H 1.031 -2.559 -3.886; H 0.373 -1.071 -4.615; H -0.649 -4.183 -2.140; H -0.998 -2.640 -1.292; H -2.338 -3.706 -1.829"}}], "notes_on_the_results": {"doubts": ["ωB97M-V lies 0.47 eV outside the other functionals' range for e⁻ + Ru(CO)4(PMe3) → Ru(CO)4⁺ + PMe3 + 2 e⁻ (and over 0.3 eV for 1 more threshold), so the main value is unsure. In smaller compounds of transition metals where it did so, CCSD(T) usually lay towards the others."]}, "run_times": ["ωB97X-D3(BJ) relaxations of a neutral species, with its vibrations, and its single points in four functionals and with spin–orbit coupling, and its ions at that structure, its Hartree–Fock orbitals and its dipole in small fields, in PySCF, 2 runs (20 to 22 atoms): 1,545 to 2,111 s each on 16 vCPUs (AMD EPYC).", "search over the ions' shapes, conformers and spins, with the learned potential OrbMol-v2, 4 runs (9 to 22 atoms): 23 to 109 s each on 4 vCPUs (AMD EPYC, Intel Xeon).", "ωB97X-D3(BJ) relaxations of a cation, with its vibrations, and its single points in four functionals and with spin–orbit coupling, in PySCF, 2 runs (20 to 22 atoms): 1,740 to 2,419 s each on 16 vCPUs (AMD EPYC).", "ωB97X-D3(BJ) relaxations of an anion, with its vibrations, and its single points in four functionals and with spin–orbit coupling, in PySCF, 2 runs (20 to 22 atoms): 2,123 to 5,994 s each on 16 vCPUs (AMD EPYC).", "ωB97X-D3(BJ) relaxations of an anion, with its vibrations, and its single points in four functionals and with spin–orbit coupling, in PySCF (22 atoms): 2,729 s on 32 vCPUs (AMD EPYC).", "ωB97X-D3(BJ) relaxations of a neutral species, with its vibrations, and its single points in four functionals and with spin–orbit coupling, and its ions at that structure, its Hartree–Fock orbitals and its dipole in small fields, in PySCF, 2 runs (2 to 13 atoms): 21 to 248 s each on 4 vCPUs (AMD EPYC).", "ωB97X-D3(BJ) relaxations of a cation, with its vibrations, and its single points in four functionals and with spin–orbit coupling, in PySCF, 2 runs (2 to 13 atoms): 26 to 298 s each on 4 vCPUs (AMD EPYC).", "ωB97X-D3(BJ) relaxations of an anion, in PySCF, 2 runs (2 to 13 atoms): 14 to 48 s each on 4 vCPUs (AMD EPYC).", "ωB97X-D3(BJ) relaxations of a neutral species, with its vibrations, and its single points in four functionals and with spin–orbit coupling, and its ions at that structure, its Hartree–Fock orbitals and its dipole in small fields, in PySCF (9 atoms): 1,235 s on 8 vCPUs (AMD EPYC).", "ωB97X-D3(BJ) relaxations of a cation, with its vibrations, and its single points in four functionals and with spin–orbit coupling, in PySCF (9 atoms): 1,551 s on 8 vCPUs (AMD EPYC).", "ωB97X-D3(BJ) relaxations of an anion, with its vibrations, and its single points in four functionals and with spin–orbit coupling, in PySCF (9 atoms): 1,226 s on 8 vCPUs (AMD EPYC)."]}